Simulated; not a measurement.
{"formula": "Hf2Fe2Al", "space_group": "Cmmm", "property": "relaxed structure and formation energy", "method": {"name": "r²SCAN", "program": "dft", "known_error": "On magnetic metals in our tests, it missed measured formation enthalpies by 0.08 eV per atom and volumes by 2% on average. Its competing phases and elements may have used any of our builds. Put on one zero, their energies agreed within 0.13 meV per atom in nine of ten, but about one magnetic run in fifty ended in another state."}, "notes": ["The values with spin–orbit coupling rest on a further run, with no atom moved and the spins started along c. All the others leave it out.", "The hull is built from a list of measured and predicted phases of these elements, in the same method. Most of those were relaxed by a learned potential and then loosely by DFT, which in a few left the potential's cell as it was.", "In our tests the cohesive energies of 22 transition metals missed by 0.4 eV per atom on average, and a compound carries its elements' errors in proportion.", "The states at the Fermi level are averaged over about 0.1 eV.", "The formation energy is relative to hcp Hf, ferromagnetic bcc Fe and fcc Al.", "Our list of phases has no other structure of this formula, so none was compared.", "r²SCAN puts the magnetic metals Cr, Fe and Co too low in energy beside many of their compounds, so one that has been made can seem unstable, most of all where that element is among its competing phases. In our tests, the formation energies of CoSb, Co₂P, Zr₂Co, HfCo₂, FeGe, FeSi and Cr₃Si lay about 0.1 to 0.2 eV per atom above measured ones, but those of Pt's alloys with Cr or Fe (CrPt₃, FePt, FePt₃ and Fe₃Pt) lay about as far below.", "r²SCAN can give a metal moments that are too large, or that the real one lacks, and can choose the wrong order."], "structure": {"cell": {"a": 3.59, "b": 13.595, "c": 3.391}, "sites": [["Hf", "4i", 0, 0.1263, 0], ["Fe", "4j", 0, 0.3041, 0.5], ["Al", "2c", 0.5, 0, 0.5]], "relaxed_in": "r²SCAN", "before_relaxation": {"source": "a guess, made by putting other elements into a structure that a learned potential had relaxed, and scaling its cell", "space_group": "Cmmm", "cell": {"a": 3.855, "b": 13.568, "c": 3.162}, "sites": [["Hf", "4i", 0, 0.1521, 0], ["Fe", "4j", 0, 0.31, 0.5], ["Al", "2c", 0.5, 0, 0.5]]}}, "values": {"formation_energy_eV_per_atom": -0.157, "energy_above_hull_meV_per_atom": 190, "cohesive_energy_eV_per_atom": 5.29, "band_gap_eV": 0.0, "states_at_fermi_level_per_eV_per_atom": 0.57, "unenhanced_sommerfeld_coefficient_mJ_per_K2_per_mol_of_atoms": 1.34, "density_g_per_cm3": 9.95, "volume_Å3_per_atom": 16.55, "magnetic_order": "ferromagnetic", "kind_of_order_is_decided_in_this_method": true, "net_moment_μB_per_formula_unit": 3.25, "formation_energy_with_spin_orbit_eV_per_atom": -0.162, "band_gap_with_spin_orbit_eV": 0.0, "states_at_fermi_level_with_spin_orbit_per_eV_per_atom": 0.58, "dimensions_of_bonding": 3, "is_polar": false, "nearest_neighbours_Å": {"Fe–Fe": 2.32, "Hf–Fe": 2.64, "Fe–Al": 2.66}, "neighbours": {"Hf": "6 Fe (4 at 2.64 and 2 at 2.95 Å), 4 Al at 3.01 Å and 3 Hf (2 at 3.39 and 1 at 3.43 Å)", "Fe": "2 Fe at 2.32 Å (101° apart), 6 Hf (4 at 2.64 and 2 at 2.95 Å) and 1 Al at 2.66 Å", "Al": "2 Fe at 2.66 Å (180° apart) and 8 Hf at 3.01 Å"}, "shortest_distances_of_other_pairs_Å": {"Al–Al": 3.39}, "lowest_mixture_of_other_formulas": [{"formula": "Hf2Fe3Al", "space_group": "P6_3/mmc", "share_of_atoms": 0.48, "formation_energy_eV_per_atom": -0.335, "structure_is_by_analogy": true}, {"formula": "Hf4Al3", "space_group": "P6/mmm", "share_of_atoms": 0.28, "formation_energy_eV_per_atom": -0.446, "structure_is_from": "the Materials Project"}, {"formula": "HfFe2", "space_group": "Fd-3m", "share_of_atoms": 0.24, "formation_energy_eV_per_atom": -0.256, "structure_is_from": "the Materials Project"}], "energy_above_that_mixture_meV_per_atom": 190}, "notes_on_the_results": {"notes": ["DFT reaches this structure both by itself and after a learned potential has taken the relaxation's first steps. No distortion of lower symmetry was looked for, except any that an order of spins or orbitals brings, so the crystal may be unstable against one."]}, "run_times": {"relaxation_and_ground_state": ["The learned potential PET-OMat, first guess at the structure, which DFT may not use (5 atoms): 13 s on 4 vCPUs (AMD EPYC).", "r²SCAN single point, 21 runs: from 9 s (5 atoms, 120 k-points, spin-polarised) to 36 s (5 atoms, 1,188 k-points, spin-polarised) on 4 vCPUs (AMD EPYC), summing to 7.7 min.", "r²SCAN single point, 10 runs (spin-polarised): from 8 s (10 atoms, 320 k-points, light settings) to 45 s (20 atoms, 300 k-points) on 16 vCPUs (AMD EPYC), summing to 2.9 min.", "r²SCAN relaxation, 3 runs (spin-polarised): from 12 s (5 atoms, 448 k-points, 6 steps) to 1.8 min (20 atoms, 140 k-points, 13 steps) on 16 vCPUs (AMD EPYC), summing to 2.8 min.", "r²SCAN relaxation, 2 runs (5 atoms, spin-polarised): 15 s (160 k-points, 3 steps) and 26 s (192 k-points, 10 steps) on 4 vCPUs (AMD EPYC).", "r²SCAN single point, 4 runs (5 atoms, spin-polarised, light settings): from 33 s (448 k-points) to 74 s (560 k-points) on 4 vCPUs (AMD EPYC), summing to 3.2 min.", "r²SCAN single point (10 atoms, 320 k-points, spin-polarised, light settings): 69 s on 16 vCPUs (AMD EPYC).", "r²SCAN single point with band energies (5 atoms, 1,188 k-points, bands at 418 k-points, spin-polarised): 19 s on 16 vCPUs (AMD EPYC).", "r²SCAN single point with density of states (5 atoms, 256 k-points, 2,048-point k-mesh for the density of states, spin-polarised): 15 s on 16 vCPUs (AMD EPYC).", "r²SCAN+SOC single point with density of states (5 atoms, 256 k-points, 2,048-point k-mesh for the density of states): 25 s on 16 vCPUs (AMD EPYC).", "Together these used 2.9 vCPU-hours."]}}